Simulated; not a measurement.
{"material": "amorphous SiO₂/largely crystalline HfO₂ with an oxide layer of 75% Ta and 25% In", "family": "dipole layers between amorphous silica and largely crystalline hafnia", "design": {"dopant": "In", "codopant": "Ta", "share": 75}, "added_cations_1e14_per_cm2": {"In": 1.81, "Ta": 5.44}, "method": "Learned potentials made this structure. NEP89 quenched the two films, and PET-MAD relaxed them, and then, with every mass set to 25 u, melted the middle of the stack at 5000 K, held it at 3200 K for 4.5 ps, cooled it to 1400 K in 9 ps and then to 100 K, and relaxed it. r²SCAN at 500 eV (PAW, Γ point, dipole correction) then relaxed it for up to 12 steps, towards 0.12 eV/Å. Atoms tagged 0 stayed where the potentials put them, and those tagged 2 moved as one body. The undoped stacks' and crystalline oxides' values were calculated beforehand in the DFT code, with the same PAW files. A threshold shift is the vacuum step of a blank, which is the same stack with a layer of HfO₂, less this stack's.", "check_against_measurements": "This method missed its check: for six elements, differences between mean shifts were 0.32 V off, where 0.25 was allowed and predicting no change gives 0.44. That supports a large change's direction, and not its size. The other quantities are unchecked. No measured shift was compared for In.", "limits": "There is no silicon channel, gate metal or fixed charge, and the layer was put at the interface by hand. The potentials have no explicit long-range electrostatics. PET-MAD's energies favour large dipoles more than r²SCAN's do, so it probably exaggerates differences between layers. The slab's free faces can set its gap. The melt's height is fixed by an assumed volume for each oxide, which the added thickness mostly repeats.", "note": "This is one small glass. Its step scatters from glass to glass by 0.6 to 1.2 V, depending on the layer, so only the mean of many is a prediction. A state's shares are as the DFT code divides it among the atoms, and another division would give other shares.", "zero_of_the_shifts": "The blank only adds HfO₂ to HfO₂, which should shift nothing, yet its vacuum step lies 0.26 ± 0.05 V from that of the stack with no layer, for an unknown cause. So the zero of these shifts is unsure by about that much, and those from the blank were mostly more negative than the measured ones. This layer's mean shift is negative from the blank and positive from the stack with no layer, so the calculation doesn't show which way it moves a threshold.", "threshold_shift_of_all_cells_V": {"mean": -0.148, "standard_error": 0.063, "cells": 125, "mean_from_the_stack_with_no_layer": 0.108}, "r2SCAN": {"vacuum_step_hafnia_less_silica_eV": -1.306, "slab_gap_eV": 3.626, "highest_filled_state_shares": {"O": 0.95, "Si": 0.0, "Hf": 0.05, "Ta": 0.0, "In": 0.0}, "lowest_empty_state_shares": {"O": 0.31, "Si": 0.0, "Hf": 0.06, "Ta": 0.63, "In": 0.01}, "threshold_shift_V": 0.016, "largest_force_left_eV_per_angstrom": 0.112, "dopants": {"In": {"effective_coordination_number": 4.75, "oxygen_bond_angstrom": 2.1, "share_of_its_oxygens_on_Si": 0.44, "share_of_its_oxygens_on_Hf": 0.22}, "Ta": {"effective_coordination_number": 5.66, "oxygen_bond_angstrom": 1.978, "share_of_its_oxygens_on_Si": 0.22, "share_of_its_oxygens_on_Hf": 0.56}}, "Si_O_Si_bridges": 45, "oxygens_on_one_Si": 7, "O_O_bonds": 0}, "structure_from_the_learned_potentials": {"cell_angstrom": [10.5, 10.5, 30.0], "elements": "O Si O Si O O O Si Si Si Si O O O O O O O Si O O O O O O O O Si Si O O O Si Si Si Si O O O O O Si O Si Si O O Si O O O Si Si Si O O Si O O O O O O O O O O Si Si O O Si O O O Hf Hf O O O O Hf Hf O O Hf O O O Hf Hf O Hf O O O O O O Hf Hf Hf O Hf Hf O O O O O O O O O Hf Hf Hf O O O O Hf Hf O O O Hf O O Hf O Hf Hf O Hf O O O O Hf O O O O O O O O Ta In O O O O O O O In O O Ta O Ta Ta O O O O Ta Ta", "tags": "00011100100010000111001100100010110000110000111000011111110011111011111012211122112222122111112111222211121111111112222122222211112121212212222211111111111111111111111111", "positions_angstrom": [[5.39, 8.342, 6.01], [2.246, 3.444, 6.094], [2.34, 6.485, 8.078], [2.494, 9.046, 11.661], [9.114, 5.151, 10.793], [8.954, 3.762, 20.188], [1.194, 2.421, 5.376], [0.856, 8.887, 6.592], [8.909, 4.014, 9.675], [4.861, 2.137, 6.709], [2.404, 6.354, 6.449], [0.125, 1.775, 7.702], [9.614, 9.439, 10.592], [1.341, 10.381, 6.155], [5.27, 7.155, 8.326], [6.27, 3.005, 6.72], [5.158, 4.375, 8.569], [3.505, 3.742, 10.388], [1.64, 1.361, 11.4], [5.217, 6.484, 12.623], [3.773, 2.955, 5.802], [7.704, 4.504, 8.604], [8.961, 9.791, 13.14], [3.498, 4.668, 12.999], [3.962, 6.274, 6.08], [1.108, 8.76, 8.19], [2.479, 8.137, 10.301], [6.443, 4.4, 7.573], [5.823, 9.786, 6.624], [7.312, 9.922, 6.035], [7.34, 0.257, 10.359], [1.628, 7.661, 5.854], [4.962, 5.423, 13.821], [7.105, 1.75, 10.944], [0.986, 2.712, 8.682], [5.941, 8.342, 9.181], [6.418, 5.698, 6.581], [5.719, 9.681, 8.253], [2.715, 0.148, 11.418], [1.02, 8.968, 12.379], [4.353, 1.982, 8.26], [0.433, 1.247, 6.198], [5.031, 0.62, 6.15], [8.786, 10.09, 6.588], [10.164, 9.844, 12.068], [5.345, 8.337, 10.676], [3.74, 8.619, 12.627], [1.553, 7.498, 9.092], [9.752, 8.802, 6.325], [9.444, 0.815, 5.736], [1.853, 4.984, 5.759], [2.664, 4.075, 11.723], [0.032, 5.878, 11.122], [5.243, 8.059, 12.268], [0.21, 0.881, 11.983], [2.121, 2.635, 12.299], [7.832, 8.984, 14.015], [5.754, 2.449, 10.382], [0.121, 3.906, 9.329], [8.699, 10.322, 8.203], [7.559, 8.29, 9.389], [6.918, 1.56, 12.52], [5.873, 4.06, 13.817], [0.317, 6.792, 9.818], [1.576, 1.807, 9.858], [2.088, 3.343, 7.693], [1.401, 5.021, 11.418], [8.333, 9.707, 9.641], [4.647, 3.105, 9.422], [8.372, 2.649, 10.376], [7.299, 9.86, 15.295], [5.295, 6.881, 6.724], [8.289, 8.913, 20.001], [7.73, 0.553, 24.619], [7.402, 9.303, 22.806], [4.688, 5.831, 20.55], [7.265, 0.286, 19.662], [0.468, 7.55, 20.586], [10.171, 0.558, 24.568], [4.873, 9.31, 22.61], [3.486, 7.476, 20.059], [2.075, 7.215, 18.552], [1.039, 4.053, 23.095], [2.479, 4.052, 24.621], [4.92, 7.558, 24.568], [8.876, 5.803, 24.195], [8.881, 0.832, 20.587], [7.73, 4.053, 24.624], [2.152, 2.303, 22.807], [10.344, 2.26, 20.493], [7.13, 7.464, 19.241], [3.514, 4.166, 20.257], [7.428, 3.954, 18.853], [6.474, 2.216, 19.218], [2.48, 0.552, 24.621], [8.524, 2.713, 17.659], [7.347, 0.092, 17.637], [0.86, 0.506, 21.033], [7.402, 2.305, 22.808], [3.624, 5.803, 24.196], [3.625, 9.302, 24.195], [6.289, 4.055, 23.096], [8.834, 5.365, 15.985], [10.116, 5.563, 20.418], [10.176, 9.479, 20.496], [2.152, 9.303, 22.807], [3.408, 5.976, 17.685], [0.979, 8.02, 16.956], [8.481, 5.981, 19.26], [0.84, 4.05, 21.025], [3.444, 0.927, 20.421], [6.236, 6.122, 14.987], [3.862, 2.483, 14.927], [8.488, 4.797, 13.587], [4.79, 2.404, 20.41], [1.038, 0.553, 23.096], [8.876, 2.304, 24.196], [10.171, 4.059, 24.565], [10.125, 2.31, 22.611], [5.822, 9.147, 19.004], [7.73, 7.553, 24.62], [1.04, 7.554, 23.093], [8.875, 9.303, 24.195], [2.48, 7.552, 24.619], [10.124, 9.312, 22.609], [10.123, 5.812, 22.61], [3.928, 9.687, 19.798], [5.89, 0.556, 21.005], [5.732, 5.912, 18.777], [8.42, 1.205, 16.391], [2.152, 5.802, 22.806], [2.25, 3.823, 18.633], [6.289, 7.553, 23.095], [6.071, 4.172, 20.849], [6.289, 0.553, 23.094], [4.021, 5.606, 15.21], [7.402, 5.802, 22.809], [10.171, 7.558, 24.566], [6.167, 7.257, 20.976], [3.625, 2.302, 24.197], [4.874, 2.309, 22.612], [4.92, 4.057, 24.568], [4.92, 0.555, 24.567], [4.873, 5.812, 22.611], [2.248, 0.454, 16.478], [4.53, 8.156, 16.406], [6.361, 4.512, 16.931], [6.738, 7.649, 17.193], [3.665, 1.623, 16.699], [2.474, 4.207, 14.904], [10.207, 6.651, 12.491], [7.49, 2.494, 15.156], [2.287, 3.232, 16.691], [4.389, 0.073, 17.896], [0.993, 2.406, 18.907], [0.814, 5.32, 14.701], [10.192, 10.138, 18.585], [5.68, 1.921, 14.03], [4.005, 2.613, 18.328], [8.666, 7.692, 14.526], [5.219, 6.298, 16.788], [10.103, 0.227, 16.013], [0.838, 9.862, 17.178], [7.405, 4.466, 15.214], [5.196, 0.635, 15.754], [0.993, 5.527, 18.872], [6.494, 8.715, 13.085], [2.198, 9.306, 18.785], [5.772, 9.533, 16.871], [9.675, 6.071, 14.252]]}, "structure_after_r2SCAN": {"cell_angstrom": [10.5, 10.5, 30.0], "elements": "O Si O Si O O O Si Si Si Si O O O O O O O Si O O O O O O O O Si Si O O O Si Si Si Si O O O O O Si O Si Si O O Si O O O Si Si Si O O Si O O O O O O O O O O Si Si O O Si O O O Hf Hf O O O O Hf Hf O O Hf O O O Hf Hf O Hf O O O O O O Hf Hf Hf O Hf Hf O O O O O O O O O Hf Hf Hf O O O O Hf Hf O O O Hf O O Hf O Hf Hf O Hf O O O O Hf O O O O O O O O Ta In O O O O O O O In O O Ta O Ta Ta O O O O Ta Ta", "tags": "00011100100010000111001100100010110000110000111000011111110011111011111012211122112222122111112111222211121111111112222122222211112121212212222211111111111111111111111111", "positions_angstrom": [[5.39, 8.342, 6.01], [2.246, 3.444, 6.094], [2.34, 6.485, 8.078], [2.496, 9.038, 11.656], [9.099, 5.148, 10.777], [8.807, 3.672, 20.054], [1.194, 2.421, 5.376], [0.856, 8.887, 6.592], [8.912, 4.01, 9.662], [4.861, 2.137, 6.709], [2.404, 6.354, 6.449], [0.125, 1.775, 7.702], [9.638, 9.417, 10.551], [1.341, 10.381, 6.155], [5.27, 7.155, 8.326], [6.27, 3.005, 6.72], [5.158, 4.375, 8.569], [3.466, 3.702, 10.33], [1.623, 1.345, 11.386], [5.2, 6.442, 12.504], [3.773, 2.955, 5.802], [7.704, 4.504, 8.604], [8.95, 9.742, 13.072], [3.509, 4.645, 12.883], [3.962, 6.274, 6.08], [1.108, 8.76, 8.19], [2.48, 8.128, 10.299], [6.443, 4.4, 7.573], [5.823, 9.786, 6.624], [7.312, 9.922, 6.035], [7.342, 0.241, 10.328], [1.628, 7.661, 5.854], [4.951, 5.371, 13.697], [7.125, 1.737, 10.904], [0.986, 2.712, 8.682], [5.941, 8.342, 9.181], [6.418, 5.698, 6.581], [5.719, 9.681, 8.253], [2.714, 0.144, 11.42], [1.025, 8.954, 12.372], [4.353, 1.982, 8.26], [0.433, 1.247, 6.198], [5.031, 0.62, 6.15], [8.786, 10.09, 6.588], [10.17, 9.812, 12.031], [5.32, 8.37, 10.654], [3.737, 8.597, 12.618], [1.553, 7.498, 9.092], [9.752, 8.802, 6.325], [9.444, 0.815, 5.736], [1.853, 4.984, 5.759], [2.626, 4.066, 11.65], [0.005, 5.893, 11.108], [5.226, 8.027, 12.226], [0.2, 0.857, 11.968], [2.07, 2.645, 12.265], [7.824, 8.945, 13.942], [5.766, 2.455, 10.374], [0.121, 3.906, 9.329], [8.699, 10.322, 8.203], [7.557, 8.273, 9.385], [6.96, 1.528, 12.476], [5.865, 4.01, 13.684], [0.304, 6.796, 9.8], [1.568, 1.784, 9.843], [2.088, 3.343, 7.693], [1.375, 5.032, 11.39], [8.339, 9.687, 9.629], [4.657, 3.097, 9.412], [8.392, 2.629, 10.34], [7.256, 9.857, 15.175], [5.295, 6.881, 6.724], [8.13, 8.824, 19.81], [7.523, 0.455, 24.417], [7.195, 9.205, 22.604], [4.51, 5.747, 20.354], [7.094, 0.191, 19.498], [0.309, 7.459, 20.412], [9.964, 0.46, 24.366], [4.666, 9.211, 22.407], [3.313, 7.382, 19.885], [1.942, 7.12, 18.335], [0.833, 3.955, 22.892], [2.272, 3.954, 24.419], [4.713, 7.46, 24.366], [8.669, 5.705, 23.992], [8.729, 0.739, 20.371], [7.523, 3.955, 24.421], [1.946, 2.205, 22.605], [10.202, 2.16, 20.282], [6.994, 7.364, 19.07], [3.345, 4.082, 20.062], [7.324, 3.811, 18.704], [6.309, 2.11, 19.052], [2.273, 0.454, 24.418], [8.444, 2.552, 17.586], [7.233, 0.009, 17.496], [0.693, 0.408, 20.833], [7.195, 2.206, 22.605], [3.418, 5.704, 23.994], [3.418, 9.203, 23.992], [6.083, 3.956, 22.894], [8.807, 5.286, 15.919], [9.97, 5.471, 20.222], [10.007, 9.383, 20.294], [1.945, 9.205, 22.604], [3.264, 5.892, 17.49], [0.846, 7.906, 16.728], [8.32, 5.864, 19.081], [0.681, 3.954, 20.825], [3.26, 0.849, 20.199], [6.196, 6.069, 14.86], [3.827, 2.44, 14.787], [8.467, 4.81, 13.508], [4.607, 2.321, 20.2], [0.832, 0.455, 22.893], [8.669, 2.206, 23.994], [9.964, 3.96, 24.363], [9.918, 2.212, 22.408], [5.67, 9.04, 18.824], [7.524, 7.455, 24.418], [0.833, 7.455, 22.89], [8.668, 9.205, 23.993], [2.273, 7.454, 24.417], [9.917, 9.214, 22.407], [9.916, 5.714, 22.407], [3.801, 9.602, 19.654], [5.675, 0.429, 20.805], [5.541, 5.892, 18.584], [8.356, 1.08, 16.254], [1.945, 5.704, 22.604], [2.097, 3.749, 18.422], [6.082, 7.455, 22.893], [5.896, 4.087, 20.65], [6.082, 0.454, 22.892], [3.986, 5.526, 15.079], [7.196, 5.704, 22.606], [9.964, 7.46, 24.363], [5.996, 7.165, 20.789], [3.418, 2.204, 23.994], [4.668, 2.211, 22.41], [4.713, 3.959, 24.365], [4.714, 0.457, 24.365], [4.666, 5.714, 22.409], [2.169, 0.346, 16.266], [4.419, 8.092, 16.259], [6.307, 4.462, 16.802], [6.654, 7.591, 17.023], [3.555, 1.541, 16.523], [2.437, 4.131, 14.745], [10.172, 6.675, 12.469], [7.45, 2.447, 15.074], [2.145, 3.11, 16.487], [4.314, 0.046, 17.749], [0.866, 2.315, 18.705], [0.797, 5.282, 14.601], [10.105, 10.02, 18.385], [5.656, 1.878, 13.927], [3.865, 2.562, 18.139], [8.642, 7.676, 14.52], [5.128, 6.255, 16.631], [10.042, 0.152, 15.819], [0.762, 9.747, 16.98], [7.371, 4.412, 15.109], [5.098, 0.556, 15.592], [0.848, 5.446, 18.677], [6.488, 8.646, 13.034], [2.128, 9.209, 18.534], [5.658, 9.477, 16.728], [9.654, 6.052, 14.23]]}, "run_times": ["melt and quench of 2 cells with the learned potential PET-MAD, 64 runs (170 atoms): 2,376 to 5,275 s each on 4 vCPUs (AMD EPYC, Intel Xeon).", "r²SCAN relaxation, 128 runs (170 atoms): 103 to 959 s each on 16 vCPUs (AMD EPYC, Intel Xeon).", "HSE06 single point, 4 runs (170 atoms): 453 to 756 s each on 16 vCPUs (AMD EPYC, Intel Xeon)."]}